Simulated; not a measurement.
{"formula": "Sc2Zn2Ge3", "space_group": "C2/m", "property": "relaxed structure and formation energy", "method": {"name": "r²SCAN", "program": "dft", "known_error": "On alloys and other crystals with few anions or none in our tests, it missed measured formation enthalpies by 0.05 eV per atom and volumes by 1.5% on average. Its competing phases and elements may have used any of our builds. Put on one zero, their energies agreed within 0.13 meV per atom in nine of ten, but about one magnetic run in fifty ended in another state."}, "notes": ["A learned potential took the relaxation's first steps, and DFT finished it. No distortion of lower symmetry was looked for, except any that an order of spins or orbitals brings, so the crystal may be unstable against one.", "The hull is built from a list of measured and predicted phases of these elements, in the same method. Most of those were relaxed by a learned potential and then loosely by DFT, which in a few left the potential's cell as it was.", "In our tests the cohesive energies of 22 transition metals missed by 0.4 eV per atom on average, and a compound carries its elements' errors in proportion.", "The states at the Fermi level are averaged over about 0.1 eV.", "A label such as Sc1 counts that element's sites, in the structure's order.", "The formation energy is relative to hcp Sc (ferromagnetic in r²SCAN, unlike the real metal; the moments lower that metal by about 40 meV per Sc atom), hcp Zn and diamond Ge.", "Our list of phases has no other structure of this formula, so none was compared."], "structure": {"cell": {"a": 14.635, "b": 4.013, "c": 10.947, "beta": 126.53}, "sites": [["Sc", "4i", 0.0842, 0, 0.4302], ["Sc", "4i", 0.2332, 0, 0.8297], ["Zn", "4i", 0.0927, 0, 0.1668], ["Zn", "4i", 0.4554, 0, 0.1845], ["Ge", "4i", 0.1269, 0, 0.9734], ["Ge", "4i", 0.3218, 0, 0.657], ["Ge", "4i", 0.4088, 0, 0.3729]], "relaxed_in": "r²SCAN", "before_relaxation": {"source": "a calculated one from the Alexandria database", "space_group": "C2/m", "cell": {"a": 14.695, "b": 4.071, "c": 10.943, "beta": 126.94}, "sites": [["Sc", "4i", 0.0741, 0, 0.4238], ["Sc", "4i", 0.2338, 0, 0.8279], ["Zn", "4i", 0.0966, 0, 0.1727], ["Zn", "4i", 0.4519, 0, 0.1846], ["Ge", "4i", 0.1274, 0, 0.9726], ["Ge", "4i", 0.3171, 0, 0.642], ["Ge", "4i", 0.4028, 0, 0.3745]]}}, "values": {"formation_energy_eV_per_atom": -0.507, "energy_above_hull_meV_per_atom": 29, "cohesive_energy_eV_per_atom": 3.74, "band_gap_eV": 0.0, "states_at_fermi_level_per_eV_per_atom": 0.3, "unenhanced_sommerfeld_coefficient_mJ_per_K2_per_mol_of_atoms": 0.71, "density_g_per_cm3": 5.64, "volume_Å3_per_atom": 18.45, "magnetic_order": "none", "dimensions_of_bonding": 3, "is_polar": false, "nearest_neighbours_Å": {"Ge–Ge": 2.45, "Zn–Ge": 2.45, "Sc–Ge": 2.76}, "neighbours": {"Sc1": "7 Ge (1 at 2.83, 4 at 2.90 and 2 at 3.02 Å), 3 Zn at 2.96 Å and 2 Sc at 3.54 and 3.59 Å [1 more Ge at 3.58 Å]", "Sc2": "6 Ge (2 at 2.76, 3 at 2.79 and 1 at 2.86 Å), 5 Zn (2 at 3.23, 1 at 3.26 and 2 at 3.34 Å) and 1 Sc at 3.54 Å", "Zn1": "4 Ge (1 at 2.45, 2 at 2.54 and 1 at 2.61 Å), 3 Zn (2 at 2.93 and 1 at 2.98 Å) and 3 Sc (1 at 2.96 and 2 at 3.23 Å)", "Zn2": "4 Ge (2 at 2.45, 1 at 2.53 and 1 at 2.63 Å), 2 Zn at 2.93 Å and 5 Sc (2 at 2.96, 1 at 3.26 and 2 at 3.34 Å)", "Ge1": "4 Zn (3 at 2.45 and 1 at 2.61 Å) and 3 Sc (2 at 2.76 and 1 at 2.79 Å)", "Ge2": "3 Zn (2 at 2.54 and 1 at 2.63 Å) and 4 Sc (1 at 2.83, 1 at 2.86 and 2 at 2.90 Å)", "Ge3": "1 Ge at 2.45 Å, 1 Zn at 2.53 Å and 6 Sc (2 at 2.79, 2 at 2.90 and 2 at 3.02 Å)"}, "lowest_mixture_of_other_formulas": [{"formula": "ScZnGe", "space_group": "P6_3/mmc", "share_of_atoms": 0.857, "formation_energy_eV_per_atom": -0.625, "structure_is_by_analogy": true}, {"formula": "Ge", "share_of_atoms": 0.143}], "energy_above_that_mixture_meV_per_atom": 29}, "notes_on_the_results": {"notes": ["No lower state came from starting with parallel spins."]}, "run_times": {"relaxation_and_ground_state": ["The learned potential PET-MAD, first guess at the structure, which DFT may not use (14 atoms): 11 s on 4 vCPUs (AMD EPYC).", "r²SCAN single point, 2 runs (14 atoms): 17 s (135 k-points, light settings) and 22 s (40 k-points, spin-polarised) on 4 vCPUs (AMD EPYC).", "r²SCAN single point, 3 runs (14 atoms): from 6 s to 11 s (both of those: 135 k-points, spin-polarised, light settings) on 16 vCPUs (AMD EPYC), summing to 28 s.", "r²SCAN relaxation (14 atoms, 180 k-points, 6 steps): 18 s on 16 vCPUs (AMD EPYC).", "r²SCAN single point with band energies (14 atoms, 180 k-points, bands at 239 k-points): 24 s on 16 vCPUs (AMD EPYC).", "Together these used 22 vCPU-minutes."]}}